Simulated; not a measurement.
{"molecule": "Mn(SiH3)(CO)4", "what": "How tetracarbonyl(silyl)manganese ionises, takes up an electron and breaks into ions, in the gas", "formula": "C4H3MnO4Si", "ligands": {"SiH3": "silyl", "CO": "carbonyl"}, "about": "Each species is calculated as one molecule in vacuum, in its lowest form found. Molecules are chosen to fill series, and some have never been made.", "series": ["The ions of M(SiH3)(CO)4, in the gas", "The ions of Mn(CO)4X, in the gas", "Ions by the loss of SiH3 from M(SiH3)(CO)4, in the gas", "Ions by the loss of X from Mn(CO)4X, in the gas", "Ions by the loss of CO from M(SiH3)(CO)4, in the gas", "Ions by the loss of CO from Mn(CO)4X, in the gas"], "method": {"program": "PySCF 2.15.1, with density fitting. Our own code converges most of its orbitals, by direct minimisation, moves the atoms, and does some of its sums in a faster order.", "structures": "Relaxed in ωB97X-D3(BJ) and def2-TZVP (def2-SVP on C and H past 12 atoms), with core potentials beyond Kr, and with diffuse s and p functions for an anion. Differences of its forces gave the harmonic vibrations. Hirshfeld's charges and spins rest on spherical, spin-restricted Hartree–Fock atoms in their ground configurations, with fractional fillings.", "search": "A neutral's shapes, conformers and spins were searched with the learned potential OrbMol-v2, and then with DFT. Each ion was relaxed in its likely spins, first in def2-SVP, from the neutral's structure, from forms that the potential proposed and, with up to 8 atoms, from stretched and bent ones. It's the lowest form that any start reached, even if its bonds changed. Other isomers weren't searched for, and may lie lower.", "energies": "Differences of single points on those structures, with all electrons and scalar relativity (X2C), in x2c-TZVPPall with diffuse s, p and d functions (on H, x2c-TZVPall with a diffuse s). Each electronic state is the lowest found in ωB97X-D3(BJ), and the other methods start from it. Open shells are unrestricted, and so is a singlet where that was found to lower it. The main method is ωB97M-V, whose VV10 term is added after convergence, and B2GP-PLYP is a double hybrid. Each species has the spin that is lowest in ωB97M-V, unless all three other functionals put another lower. PBE0, and r²SCAN more so, tend to spread a hole or an extra electron too widely, which makes such ions too stable. An anion counts only if it holds its electron, in ωB97M-V and at its own structure, since the energy of one that doesn't depends on the basis.", "shared_terms": "Every method's value includes the same spin–orbit shift, from two-component X2C with Boettger's screening, in a split-valence basis, with 30% exact and 70% non-collinear Slater exchange, whose spin part is scaled where a transition metal's spin would otherwise change. In tests that scaling itself lowered a state by up to 0.14 eV (2% of an ionisation energy), and which states had it isn't recorded. The shift can also miss much of a degenerate level's lowering, which matters most in small radicals of heavy metals. Adiabatic values and thresholds are for 0 K, with the same unscaled zero-point energies. Vertical ones have none. An affinity is positive where the anion lies below the neutral.", "neutrals_whose_search_was_refined_in_PBE0-D3(BJ)_in_dft": ["Mn(SiH3)(CO)4", "Mn(CO)4", "SiH3", "CO"]}, "checks_against_measurements": ["On 24 measured vertical ionisation energies of transition metals' compounds (d⁰ and d¹⁰ halides and oxides, metallocenes and two carbonyls), ωB97M-V is off by a mean of 0.22 eV (2.3%), which passes the limit of 5% that was set beforehand, as do its trends. It had no case like this one, so this counts as unchecked.", "On 23 measured adiabatic ionisation energies of transition metals' compounds (small oxides, carbonyls, Cp compounds and three monofluorides), ωB97M-V is off by a mean of 0.22 eV (2.9%), which passes the limit of 5% that was set beforehand, as do its trends. It had no case like this one, so this counts as unchecked.", "On 36 measured adiabatic electron affinities of transition metals' compounds (mostly oxides and carbonyls, with only two halides), ωB97M-V is off by a mean of 0.20 eV (9.8%), which passes the limit of 12% that was set beforehand, as do its trends. It had no case like this one, so this counts as unchecked.", "On 14 measured vertical detachment energies (two thirds of them of metal halides' closed-shell anions), ωB97M-V is off by a mean of 0.13 eV (2.7%), but that is too few to judge. It gave no value for 1 more. Its mean signed error is -2.0%, and its largest is 0.22 eV. Its differences between related molecules are 17% off, and 5 of the 5 that are clearly not zero have the right sign. The other methods' mean errors are PBE0-D3(BJ) 11.1% on 14, r²SCAN-D4 15.0% on 14, B2GP-PLYP-D3(BJ) 5.4% on 14, CCSD(T) 1.2% on 14.", "On 16 measured thresholds of dissociative ionisation (of halomethanes, three hydrides and three carbonyls), ωB97M-V is off by a mean of 0.25 eV (2.1%), which passes the limit of 3% that was set beforehand, as do its trends. It had no case like this one, so this counts as unchecked.", "Vertical affinities and the other thresholds have no check of their own."], "check_of_the_search": "120 of these molecules, of up to 25 atoms, were drawn at random and calculated again from other starts, with twice the search. Of 63 main-group ones, 59 kept their ionisation energies and adiabatic affinity within 0.05 eV (about 0.5% of an ionisation energy), and in 1 a value changed by over 0.2 eV or only one search found the ion. Of 57 with a transition metal, 54 kept their ionisation energies and adiabatic affinity within 0.05 eV (about 0.5% of an ionisation energy), and in none a value changed by over 0.2 eV or only one search found the ion.", "check_in_a_second_code": "Psi4 1.11 repeated ωB97M-V's single points for 56 small molecules drawn at random, from its own first guess and with no search for the electronic state. Of 99 adiabatic ionisation energies and affinities, 88 agree within 0.02 eV (about 0.2% of an ionisation energy, or 1% of an affinity), and 9 differ by over 0.1 eV. In 8 of those Psi4's total energies are the higher, as they would be if it stopped in a higher state. The median difference is 0.3 meV. ", "doubts": ["Some of these results are doubtful; see the notes after them."], "ionisation": {"vertical_ionisation_energy": {"eV": {"ωB97M-V": 8.59, "PBE0-D3(BJ)": 8.67, "r²SCAN-D4": 8.87, "B2GP-PLYP-D3(BJ)": 9.38}, "agreement": "They agree on its sign, and span 0.79 eV (9% of ωB97M-V's).", "of_which_eV": {"spin–orbit": 0.0}}, "adiabatic_ionisation_energy": {"the_ion_is": "rearranged", "eV": {"ωB97M-V": 7.49, "PBE0-D3(BJ)": 7.72, "r²SCAN-D4": 7.96, "B2GP-PLYP-D3(BJ)": 8.25}, "agreement": "They agree on its sign, and span 0.76 eV (10% of ωB97M-V's).", "of_which_eV": {"zero-point": 0.05, "spin–orbit": 0.0}}, "the_ion's_relaxation_from_the_neutral's_structure_in_ωB97M-V_eV": -1.14, "the_orbital_that_is_emptied_in_ωB97M-V": {"percent_on": {"Mn 3d": 80, "O 2p": 9, "C 2p": 6}, "rms_radius_Å": 1.4, "without_that_electron_it_is_a": "doublet"}, "notes": ["Mn(SiH3)(CO)4⁺ has 1 new Mn–H contact at a bonding distance (1.77 Å).", "A spectrum is unlikely to show the adiabatic value, since that form is so unlike the neutral, and a barrier may lie between them.", "In the search's def2-SVP, the lowest form with the neutral's bonds is a quartet 0.4 eV higher, which may not be a minimum."]}, "attachment": {"vertical_electron_affinity": {"eV": {"ωB97M-V": 2.02, "PBE0-D3(BJ)": 2.29, "r²SCAN-D4": 2.45, "B2GP-PLYP-D3(BJ)": 3.07}, "agreement": "They agree on its sign, and span 1.05 eV (52% of ωB97M-V's).", "of_which_eV": {"spin–orbit": 0.0}}, "adiabatic_electron_affinity": {"eV": {"ωB97M-V": 2.34, "PBE0-D3(BJ)": 2.64, "r²SCAN-D4": 2.86, "B2GP-PLYP-D3(BJ)": 3.39}, "agreement": "They agree on its sign, and span 1.05 eV (45% of ωB97M-V's).", "of_which_eV": {"zero-point": 0.02, "spin–orbit": 0.0}}, "anion's_vertical_detachment_energy": {"eV": {"ωB97M-V": 2.77, "PBE0-D3(BJ)": 3.01, "r²SCAN-D4": 3.15, "B2GP-PLYP-D3(BJ)": 3.66}, "agreement": "They agree on its sign, and span 0.89 eV (32% of ωB97M-V's).", "of_which_eV": {"spin–orbit": 0.0}}, "the_ion's_relaxation_from_the_neutral's_structure_in_ωB97M-V_eV": -0.29, "the_extra_electron's_orbital_in_the_relaxed_anion_in_ωB97M-V": {"percent_on": {"Mn 3d": 42, "C 2p": 28, "O 2p": 14, "C 2s": 4, "beyond the free atoms' filled and partly filled shells": 5}, "rms_radius_Å": 1.8, "without_that_electron_it_is_a": "singlet"}}, "breaking": {"a_threshold_is": "The least energy that an electron has to bring, for two parts at rest in their lowest forms. An ion can appear later than that, since no barrier or rate of breaking is calculated, and attachment happens only at the molecule's resonances, which aren't calculated either. A negative threshold means that the step gives out energy. To break a bond into neutrals or an ion pair, an electron usually has to excite the molecule first, which can take several eV more than the energy given. Only the breaks that are listed were calculated, and another, such as one within a ligand or the loss of H2 or HX, may need less.", "breaks": [{"parts": [{"species": "Mn(CO)4", "name": "tetracarbonylmanganese", "spins": {"Mn(CO)4": "doublet", "Mn(CO)4⁺": "quintet", "Mn(CO)4⁻": "triplet"}, "in_ωB97M-V_eV": {"adiabatic ionisation energy": 6.46, "adiabatic electron affinity": 1.96}}, {"species": "SiH3", "name": "silyl radical", "spins": {"SiH3": "doublet", "SiH3⁺": "singlet", "SiH3⁻": "singlet"}, "in_ωB97M-V_eV": {"adiabatic ionisation energy": 7.97, "adiabatic electron affinity": 1.45}}], "thresholds": [{"bond dissociation energy at 0 K": "Mn(SiH3)(CO)4 → Mn(CO)4 + SiH3", "eV": {"ωB97M-V": 2.67, "PBE0-D3(BJ)": 2.41, "r²SCAN-D4": 2.43, "B2GP-PLYP-D3(BJ)": 3.03}, "agreement": "They agree on its sign, and span 0.62 eV (23% of ωB97M-V's).", "of_which_eV": {"zero-point": -0.15, "spin–orbit": 0.0}}, {"dissociative ionisation": "e⁻ + Mn(SiH3)(CO)4 → Mn(CO)4⁺ + SiH3 + 2 e⁻", "eV": {"ωB97M-V": 9.13, "PBE0-D3(BJ)": 9.48, "r²SCAN-D4": 10.35, "B2GP-PLYP-D3(BJ)": 10.77}, "agreement": "They agree on its sign, and span 1.64 eV (18% of ωB97M-V's).", "of_which_eV": {"zero-point": -0.25, "spin–orbit": 0.0}, "dissociation_energy_of_Mn(SiH3)(CO)4⁺_into_these_in_ωB97M-V_eV": 1.64}, {"dissociative ionisation": "e⁻ + Mn(SiH3)(CO)4 → Mn(CO)4 + SiH3⁺ + 2 e⁻", "eV": {"ωB97M-V": 10.64, "PBE0-D3(BJ)": 10.63, "r²SCAN-D4": 10.77, "B2GP-PLYP-D3(BJ)": 11.04}, "agreement": "They agree on its sign, and span 0.41 eV (4% of ωB97M-V's).", "of_which_eV": {"zero-point": -0.13, "spin–orbit": 0.0}, "dissociation_energy_of_Mn(SiH3)(CO)4⁺_into_these_in_ωB97M-V_eV": 3.15}, {"dissociative attachment": "e⁻ + Mn(SiH3)(CO)4 → Mn(CO)4⁻ + SiH3", "eV": {"ωB97M-V": 0.71, "PBE0-D3(BJ)": 0.26, "r²SCAN-D4": -0.07, "B2GP-PLYP-D3(BJ)": -0.52}, "agreement": "They disagree on its sign, and span 1.23 eV (173% of ωB97M-V's).", "of_which_eV": {"zero-point": -0.16, "spin–orbit": 0.0}, "dissociation_energy_of_Mn(SiH3)(CO)4⁻_into_these_in_ωB97M-V_eV": 3.05}, {"dissociative attachment": "e⁻ + Mn(SiH3)(CO)4 → Mn(CO)4 + SiH3⁻", "eV": {"ωB97M-V": 1.22, "PBE0-D3(BJ)": 1.1, "r²SCAN-D4": 1.16, "B2GP-PLYP-D3(BJ)": 1.78}, "agreement": "They agree on its sign, and span 0.68 eV (56% of ωB97M-V's).", "of_which_eV": {"zero-point": -0.2, "spin–orbit": 0.0}, "dissociation_energy_of_Mn(SiH3)(CO)4⁻_into_these_in_ωB97M-V_eV": 3.56}, {"ion pair": "e⁻ + Mn(SiH3)(CO)4 → Mn(CO)4⁺ + SiH3⁻ + e⁻", "eV": {"ωB97M-V": 7.68, "PBE0-D3(BJ)": 8.17, "r²SCAN-D4": 9.08, "B2GP-PLYP-D3(BJ)": 9.53}, "agreement": "They agree on its sign, and span 1.85 eV (24% of ωB97M-V's).", "of_which_eV": {"zero-point": -0.3, "spin–orbit": 0.0}}]}, {"parts": [{"species": "Mn(SiH3)(CO)3", "name": "tricarbonyl(silyl)manganese", "spins": {"Mn(SiH3)(CO)3": "triplet", "Mn(SiH3)(CO)3⁺": "sextet", "Mn(SiH3)(CO)3⁻": "doublet"}, "in_ωB97M-V_eV": {"adiabatic ionisation energy": 6.88, "adiabatic electron affinity": 1.84}}, {"species": "CO", "name": "carbon monoxide", "spins": {"CO": "singlet", "CO⁺": "doublet"}, "in_ωB97M-V_eV": {"adiabatic ionisation energy": 14.21}, "notes": ["No form of CO⁻ was found that holds its electron and lies less than 1 eV above CO, in ωB97X-D3(BJ) and without zero-point energy."]}], "thresholds": [{"bond dissociation energy at 0 K": "Mn(SiH3)(CO)4 → Mn(SiH3)(CO)3 + CO", "eV": {"ωB97M-V": 1.4, "PBE0-D3(BJ)": 1.53, "r²SCAN-D4": 2.0, "B2GP-PLYP-D3(BJ)": 2.65}, "agreement": "They agree on its sign, and span 1.25 eV (89% of ωB97M-V's).", "of_which_eV": {"zero-point": -0.15, "spin–orbit": 0.0}}, {"dissociative ionisation": "e⁻ + Mn(SiH3)(CO)4 → Mn(SiH3)(CO)3⁺ + CO + 2 e⁻", "eV": {"ωB97M-V": 8.27, "PBE0-D3(BJ)": 8.95, "r²SCAN-D4": 10.23, "B2GP-PLYP-D3(BJ)": 9.97}, "agreement": "They agree on its sign, and span 1.96 eV (24% of ωB97M-V's).", "of_which_eV": {"zero-point": -0.27, "spin–orbit": 0.0}, "dissociation_energy_of_Mn(SiH3)(CO)4⁺_into_these_in_ωB97M-V_eV": 0.78}, {"dissociative ionisation": "e⁻ + Mn(SiH3)(CO)4 → Mn(SiH3)(CO)3 + CO⁺ + 2 e⁻", "eV": {"ωB97M-V": 15.61, "PBE0-D3(BJ)": 15.51, "r²SCAN-D4": 15.83, "B2GP-PLYP-D3(BJ)": 16.68}, "agreement": "They agree on its sign, and span 1.17 eV (7% of ωB97M-V's).", "of_which_eV": {"zero-point": -0.14, "spin–orbit": 0.0}, "dissociation_energy_of_Mn(SiH3)(CO)4⁺_into_these_in_ωB97M-V_eV": 8.12}, {"dissociative attachment": "e⁻ + Mn(SiH3)(CO)4 → Mn(SiH3)(CO)3⁻ + CO", "eV": {"ωB97M-V": -0.44, "PBE0-D3(BJ)": -0.5, "r²SCAN-D4": -0.36, "B2GP-PLYP-D3(BJ)": 0.98}, "agreement": "They disagree on its sign, and span 1.48 eV (336% of ωB97M-V's).", "of_which_eV": {"zero-point": -0.18, "spin–orbit": 0.0}, "dissociation_energy_of_Mn(SiH3)(CO)4⁻_into_these_in_ωB97M-V_eV": 1.89}, {"ion pair": "e⁻ + Mn(SiH3)(CO)4 → Mn(SiH3)(CO)3⁻ + CO⁺ + e⁻", "eV": {"ωB97M-V": 13.77, "PBE0-D3(BJ)": 13.47, "r²SCAN-D4": 13.47, "B2GP-PLYP-D3(BJ)": 15.01}, "agreement": "They agree on its sign, and span 1.54 eV (11% of ωB97M-V's).", "of_which_eV": {"zero-point": -0.18, "spin–orbit": 0.0}}]}], "notes": ["In ωB97M-V the lowest dissociative ionisation here is e⁻ + Mn(SiH3)(CO)4 → Mn(SiH3)(CO)3⁺ + CO + 2 e⁻, at 8.27 eV. It's the lowest in the other methods too.", "In ωB97M-V the lowest dissociative attachment here is e⁻ + Mn(SiH3)(CO)4 → Mn(SiH3)(CO)3⁻ + CO, at -0.44 eV. Another is lower in B2GP-PLYP-D3(BJ)."]}, "structures": [{"species": "Mn(SiH3)(CO)4", "spin": "singlet", "in_ωB97X-D3(BJ)": {"parts": [{"part": "Mn", "count": 1, "Hirshfeld_charge_e": 0.02}, {"part": "SiH3", "count": 1, "distances_Å": {"Mn–Si": 2.368}, "Hirshfeld_charge_e": -0.1}, {"part": "CO", "count": 1, "distances_Å": {"Mn–C": 1.8}, "Hirshfeld_charge_e": 0.01}, {"part": "CO", "count": 1, "distances_Å": {"Mn–C": 1.851}, "Hirshfeld_charge_e": 0.01}, {"part": "CO", "count": 2, "distances_Å": {"Mn–C": 1.852}, "Hirshfeld_charge_e": 0.03}], "angles_degrees": {"C–Mn–C": [91, 94, 98, 164], "C–Mn–Si": [82, 90, 175]}, "zero_point_energy_eV": 1.63, "atoms_Å": "Mn 0.000 0.000 0.000; Si -2.224 0.557 -0.594; H -2.568 2.006 -0.537; H -3.295 -0.155 0.159; H -2.366 0.143 -2.029; C -0.271 0.630 1.664; O -0.480 1.041 2.711; C 1.756 -0.485 0.328; O 2.831 -0.763 0.588; C -0.800 -1.610 0.445; O -1.333 -2.576 0.735; C 0.321 1.712 -0.630; O 0.475 2.780 -0.998"}}, {"species": "Mn(SiH3)(CO)4⁺", "spin": "doublet", "⟨S²⟩_in_ωB97M-V": 0.77, "spins_relaxed": ["doublet", "quartet", "sextet"], "electronic_energies_of_other_low_spins_over_this_one_eV": {"quartet": {"ωB97M-V": 0.43, "PBE0-D3(BJ)": 0.5, "r²SCAN-D4": 0.94, "B2GP-PLYP-D3(BJ)": 1.28}}, "starts_relaxed": {"by the learned potential": 51, "by DFT": 6}, "in_ωB97X-D3(BJ)": {"parts": [{"part": "Mn", "count": 1, "Hirshfeld_charge_e": 0.03, "Hirshfeld_spin": 0.95}, {"part": "SiH3", "count": 1, "distances_Å": {"Mn–Si": 2.222}, "Hirshfeld_charge_e": 0.34, "Hirshfeld_spin": 0.0}, {"part": "CO", "count": 1, "distances_Å": {"Mn–C": 1.872}, "Hirshfeld_charge_e": 0.13, "Hirshfeld_spin": 0.02}, {"part": "CO", "count": 1, "distances_Å": {"Mn–C": 1.999}, "Hirshfeld_charge_e": 0.21, "Hirshfeld_spin": 0.07}, {"part": "CO", "count": 2, "distances_Å": {"Mn–C": 1.905}, "Hirshfeld_charge_e": 0.15, "Hirshfeld_spin": -0.01}], "angles_degrees": {"C–Mn–C": [91, 92, 107, 176], "C–Mn–Si": [87, 88, 166]}, "zero_point_energy_eV": 1.675, "atoms_Å": "Mn 0.000 0.000 0.000; Si -2.103 0.612 -0.372; H -2.503 1.955 -0.837; H -3.273 -0.253 -0.117; H -1.070 -0.085 -1.404; C -0.212 0.645 1.745; O -0.335 1.034 2.800; C 1.870 -0.694 -0.130; O 2.925 -1.077 -0.179; C -0.654 -1.710 0.524; O -1.068 -2.712 0.841; C 0.543 1.724 -0.599; O 0.840 2.756 -0.948"}}, {"species": "Mn(SiH3)(CO)4⁻", "spin": "doublet", "⟨S²⟩_in_ωB97M-V": 0.76, "spins_relaxed": ["doublet", "quartet"], "starts_relaxed": {"by the learned potential": 22, "by DFT": 4}, "in_ωB97X-D3(BJ)": {"parts": [{"part": "Mn", "count": 1, "Hirshfeld_charge_e": -0.15, "Hirshfeld_spin": 0.58}, {"part": "SiH3", "count": 1, "distances_Å": {"Mn–Si": 2.342}, "Hirshfeld_charge_e": -0.23, "Hirshfeld_spin": 0.04}, {"part": "CO", "count": 2, "distances_Å": {"Mn–C": 1.814}, "Hirshfeld_charge_e": -0.15, "Hirshfeld_spin": 0.15}, {"part": "CO", "count": 1, "distances_Å": {"Mn–C": 1.782}, "Hirshfeld_charge_e": -0.16, "Hirshfeld_spin": 0.0}, {"part": "CO", "count": 1, "distances_Å": {"Mn–C": 1.804}, "Hirshfeld_charge_e": -0.16, "Hirshfeld_spin": 0.08}], "angles_degrees": {"C–Mn–C": [97, 100, 154], "C–Mn–Si": [82, 90, 173]}, "zero_point_energy_eV": 1.606, "atoms_Å": "Mn 0.000 0.000 0.000; Si -1.003 2.096 0.294; H -1.756 2.629 -0.900; H -0.072 3.233 0.622; H -2.030 2.187 1.391; C 1.260 1.010 -0.827; O 2.058 1.685 -1.328; C -1.694 -0.561 0.325; O -2.781 -0.892 0.557; C 0.618 0.061 1.670; O 1.015 0.111 2.760; C 0.692 -1.611 -0.425; O 1.155 -2.648 -0.655"}}], "notes_on_the_results": {"doubts": ["ωB97M-V lies 0.68 eV outside the other functionals' range for e⁻ + Mn(SiH3)(CO)4 → Mn(SiH3)(CO)3⁺ + CO + 2 e⁻ (and over 0.3 eV for the adiabatic electron affinity and 3 more thresholds), so the main value is unsure. In smaller compounds of transition metals where it did so, CCSD(T) usually lay towards the others.", "The double hybrid lies 1.35 eV outside the other functionals' range for e⁻ + Mn(SiH3)(CO)4 → Mn(SiH3)(CO)3⁻ + CO (and over 0.6 eV for the vertical electron affinity and 3 more thresholds). Either side may be wrong, as where one determinant describes a species badly.", "The quartet of Mn(CO)4 lies too close to its doublet to be sure of its spin.", "In the reference determinant of B2GP-PLYP-D3(BJ), Mn(CO)4 is a mixture of spins (⟨S²⟩ is 1.08, against 0.75 for a pure doublet), which makes B2GP-PLYP-D3(BJ) less sure.", "The methods disagree on the spin of Mn(CO)4⁺: the triplet is lower in r²SCAN-D4 and B2GP-PLYP-D3(BJ), by up to 0.14 eV. The relaxed Mn(CO)4⁺ is taken as the quintet in every method.", "The methods disagree on the spin of Mn(CO)4⁺: the singlet is lower in r²SCAN-D4, by up to 0.07 eV. The relaxed Mn(CO)4⁺ is taken as the quintet in every method.", "The methods disagree on the spin of Mn(SiH3)(CO)3: the singlet is lower in r²SCAN-D4 and B2GP-PLYP-D3(BJ), by up to 0.50 eV. The relaxed Mn(SiH3)(CO)3 is taken as the triplet in every method.", "In the reference determinant of B2GP-PLYP-D3(BJ), Mn(SiH3)(CO)3 is a mixture of spins (⟨S²⟩ is 2.38, against 2.00 for a pure triplet), which makes B2GP-PLYP-D3(BJ) less sure.", "The methods disagree on the spin of Mn(SiH3)(CO)3⁺: the quartet is lower in PBE0-D3(BJ) and r²SCAN-D4, by up to 0.60 eV. The relaxed Mn(SiH3)(CO)3⁺ is taken as the sextet in every method.", "The methods disagree on the spin of Mn(SiH3)(CO)3⁺: the doublet is lower in r²SCAN-D4 and B2GP-PLYP-D3(BJ), by up to 0.84 eV. The relaxed Mn(SiH3)(CO)3⁺ is taken as the sextet in every method.", "The methods disagree on the spin of Mn(SiH3)(CO)3⁻: the quartet is lower in B2GP-PLYP-D3(BJ), by up to 0.28 eV. The relaxed Mn(SiH3)(CO)3⁻ is taken as the doublet in every method.", "In ωB97M-V, Mn(SiH3)(CO)3⁻ is a mixture of spins (⟨S²⟩ is 1.35, against 0.75 for a pure doublet), and no energy is corrected for that."]}, "run_times": ["ωB97X-D3(BJ) relaxations of a neutral species, with its vibrations, and its single points in four functionals and with spin–orbit coupling, and its ions at that structure, its Hartree–Fock orbitals and its dipole in small fields, in PySCF, 3 runs (9 to 13 atoms): 1,616 to 3,589 s each on 8 vCPUs (AMD EPYC).", "search over the ions' shapes, conformers and spins, with the learned potential OrbMol-v2, 4 runs (4 to 13 atoms): 14 to 111 s each on 4 vCPUs (AMD EPYC).", "ωB97X-D3(BJ) relaxations of a cation, with its vibrations, and its single points in four functionals and with spin–orbit coupling, in PySCF, 3 runs (9 to 13 atoms): 2,219 to 2,974 s each on 8 vCPUs (AMD EPYC).", "ωB97X-D3(BJ) relaxations of an anion, with its vibrations, and its single points in four functionals and with spin–orbit coupling, in PySCF, 3 runs (9 to 13 atoms): 2,344 to 3,782 s each on 8 vCPUs (AMD EPYC, Intel Xeon).", "ωB97X-D3(BJ) relaxations of a neutral species, with its vibrations, and its single points in four functionals and with spin–orbit coupling, and its ions at that structure, its Hartree–Fock orbitals and its dipole in small fields, in PySCF, 2 runs (2 to 4 atoms): 21 to 38 s each on 4 vCPUs (AMD EPYC, Intel Xeon).", "ωB97X-D3(BJ) relaxations of a cation, with its vibrations, and its single points in four functionals and with spin–orbit coupling, in PySCF, 2 runs (2 to 4 atoms): 26 to 35 s each on 4 vCPUs (AMD EPYC).", "ωB97X-D3(BJ) relaxations of an anion, with its vibrations, and its single points in four functionals and with spin–orbit coupling, in PySCF (4 atoms): 55 s on 4 vCPUs (AMD EPYC).", "search over shapes, conformers and spins, with the learned potential OrbMol-v2 (11 atoms): 42 s on 4 vCPUs (AMD EPYC).", "ωB97X-D3(BJ) relaxations of an anion, in PySCF (2 atoms): 14 s on 4 vCPUs (AMD EPYC)."]}